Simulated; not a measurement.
{"formula": "NiPd2", "space_group": "Immm", "property": "Bader charges", "method": {"name": "r²SCAN, with Bader's analysis of the density", "program": "our DFT code", "known_error": "In our tests on over 100 crystals, our DFT code's and VASP's mean charges of an element differed by 0.01 e in the median, and by about 0.3 e at most, in perchlorates, where our DFT code's match a calculation with all the electrons."}, "notes": ["A Bader charge is not an oxidation state: in a salt it's usually smaller, and in an alloy it also counts how the atoms share the space.", "Our own script averages the atoms' charges, and gives any maximum of the density on a bond between two like atoms of a non-metal or metalloid to those atoms.", "Electrons between the atoms, as in an electride, count as an atom's unless the density has a maximum there.", "The remaining notes are on the crystal's structure and ground state.", "r²SCAN can give a metal moments that are too large, or that the real one lacks, and can choose the wrong order."], "caution": "The crystal's structure or ground state is in some doubt; see the notes after the results.", "values": {"mean_charges_e": {"Ni": 0.33, "Pd": -0.17}, "mean_basin_volumes_Å3": {"Ni": 11.0, "Pd": 15.0}}, "structure": {"cell": {"a": 2.729, "b": 3.627, "c": 8.291}, "sites": [["Ni", "2a", 0, 0, 0], ["Pd", "4i", 0, 0, 0.3402]], "relaxed_in": "r²SCAN", "starting_structure": "a calculated one from the Alexandria database"}, "ground_state": {"method": "r²SCAN", "program": "our DFT code", "energy_above_hull_meV_per_atom": 46, "magnetic_order": "ferromagnetic"}, "notes_on_the_results": {"notes": ["The remaining notes are on the crystal's structure and ground state.", "Another structure of this formula, one from Alexandria in space group I4/mmm, lies 43 meV per atom below the crystal."]}, "run_times": {"this_property": ["Our DFT code, r²SCAN single point with Bader charges (3 atoms, 5,184 k-points, spin-polarised): 47 s on 16 vCPUs (AMD EPYC)."]}}